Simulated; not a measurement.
{"formula": "CaMg2I6", "space_group": "C2/m", "property": "electric field gradients and quadrupole couplings", "method": {"name": "r²SCAN+rVV10", "program": "dft", "known_error": "In our tests on 74 crystals, 83 quadrupole couplings of various elements lay typically 10% from the measured ones, and within 25% four times in five, though small ones can be far off."}, "notes": ["The gradients are for atoms at rest. Vzz is the tensor's principal value of largest size. A coupling is the size of eQVzz/h, for the isotope's tabulated quadrupole moment Q (Stone, IAEA, INDC(NDS)-0833, 2021). A site's number counts its element's sites in the structure's order.", "Spin–orbit coupling is left out, which can move the gradients at and beside I. In our tests it moved some heavy elements' by next to nothing, and Bi's in Bi₂Se₃ by over half.", "The remaining notes are on the crystal's structure and ground state.", "The gap of a halide in r²SCAN+rVV10 is typically 25 to 35% too narrow, by our tests.", "With spin–orbit coupling a gap in r²SCAN+rVV10 is usually too narrow, so it needn't be nearer the real one than the gap without."], "caution": "Some of these results are doubtful; see the notes after them.", "structure": {"cell": {"a": 15.767, "b": 4.245, "c": 10.141, "beta": 105.09}, "sites": [["Ca", "2a", 0, 0, 0], ["Mg", "4i", 0.3315, 0, 0.6624], ["I", "4i", 0.0357, 0, 0.3161], ["I", "4i", 0.3017, 0, 0.3656], ["I", "4i", 0.3533, 0, 0.9594]], "relaxed_in": "r²SCAN+rVV10", "starting_structure": "a calculated one from the Alexandria database"}, "values": {"sites": {"Ca": {"Vzz_1e21_V_per_m2": -0.57, "asymmetry": 0.42, "isotope": "43Ca", "quadrupole_coupling_size_MHz": 0.559, "highest_NQR_line_MHz": 0.118}, "Mg": {"Vzz_1e21_V_per_m2": 0.097, "asymmetry": 0.69, "isotope": "25Mg", "quadrupole_coupling_size_MHz": 0.467, "highest_NQR_line_MHz": 0.13}, "I1": {"Vzz_1e21_V_per_m2": -8.85, "asymmetry": 0.84, "Vzz_axis": "along c", "isotope": "127I", "quadrupole_coupling_size_MHz": 147, "highest_NQR_line_MHz": 40.0}, "I2": {"Vzz_1e21_V_per_m2": -5.52, "asymmetry": 0.37, "Vzz_axis": "at 62° to its shortest bond (to Mg)", "isotope": "127I", "quadrupole_coupling_size_MHz": 91.8, "highest_NQR_line_MHz": 26.9}, "I3": {"Vzz_1e21_V_per_m2": 8.98, "asymmetry": 0.48, "Vzz_axis": "towards a neighbouring Mg", "isotope": "127I", "quadrupole_coupling_size_MHz": 149, "highest_NQR_line_MHz": 43.1}}}, "ground_state": {"method": "r²SCAN+rVV10", "program": "dft", "energy_above_hull_meV_per_atom": 11, "magnetic_order": "none"}, "notes_on_the_results": {"notes": ["By Löwdin's projections, I1's p orbital along the axis of Vzz holds 1.86 electrons, and the two across it 1.85 each on average; I2's p orbital along the axis of Vzz holds 1.90 electrons, and the two across it 1.87 each on average; I3's p orbital along the axis of Vzz holds 1.83 electrons, and the two across it 1.83 each on average. These counts move charge from anions to cations, so they compare only between sites with like neighbours, and to about 0.03 electron. In our tests an imbalance of under 0.2 electron followed the gradient poorly.", "Where the asymmetry is near 1, Vzz's sign and axis say little.", "The remaining notes are on the crystal's structure and ground state.", "Learned potentials relaxed some other structures of this formula and put them higher, and DFT didn't calculate them, so one may still be lower."]}, "run_times": {"this_property": ["r²SCAN+rVV10 single point with electric field gradients (9 atoms, 120 k-points): 37 s on 4 vCPUs (Intel Xeon).", "r²SCAN+rVV10 single point (9 atoms, 120 k-points): 49 s on 4 vCPUs (Intel Xeon).", "Together these used 5.7 vCPU-minutes."]}}